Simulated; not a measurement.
{"formula": "C15H20BrNO3", "space_group": "P2_1", "property": "effective masses", "method": {"name": "r²SCAN+rVV10 without spin–orbit coupling or phonons, as the bare bands' conductivity masses, averaged over each edge's carriers at 300 K", "program": "The DFT code and BoltzTraP2 26.3.1"}, "notes": ["A carrier's mass is the harmonic mean over directions.", "The distance to the next band is the least at one k-point, among the states within 0.1 eV of the edge.", "Values are capped at 50 mₑ. A heavier mass is only rough, and the interpolation's noise can make it far too light.", "Coordinates of k are in the reciprocal axes of the conventional cell.", "The remaining notes are on the crystal's structure and ground state.", "In a crystal of molecules, the gap in r²SCAN+rVV10 was typically 35 to 45% narrower than by G₀W₀ in our tests."], "values": {"electron_mass_mₑ": 9.1, "electron_masses_by_direction_mₑ": {"along b": 4.0, "at 10° from the normal to the bc plane": 17, "at 10° from c": "over 50"}, "electron_density_of_states_mass_mₑ": 8.4, "effective_density_of_conduction_states_at_300_K_per_cm3": 6.1e+20, "conduction_bottom_at": "zone-boundary point k = (0.5, 0, −0.5)", "distance_to_the_next_conduction_band_eV": 0.0, "hole_mass_mₑ": 11, "hole_masses_by_direction_mₑ": {"along b": 4.5, "at 13° from [101]": 25, "at 9° from [10−1]": "over 50"}, "hole_density_of_states_mass_mₑ": 9.8, "effective_density_of_valence_states_at_300_K_per_cm3": 7.7e+20, "valence_top_at": "zone-boundary point k = (0, 0, 0.5)", "distance_to_the_next_valence_band_eV": 0.0}, "structure": {"cell": {"a": 8.252, "b": 10.349, "c": 8.891, "beta": 107.94}, "sites": [["C", "2a", 0.0041, -0.0004, 0.2474], ["C", "2a", 0.0539, 0.4373, 0.9143], ["C", "2a", 0.0474, 0.5879, 0.3491], ["C", "2a", 0.0578, 0.8708, 0.6355], ["C", "2a", 0.0856, 1, 0.6778], ["C", "2a", 0.1082, 0.3299, 0.4378], ["C", "2a", 0.1947, 0.0256, 0.3006], ["C", "2a", 0.2121, 0.5462, 0.4269], ["C", "2a", 0.2219, 0.8572, 0.1088], ["C", "2a", 0.2432, 0.4173, 0.473], ["C", "2a", 0.298, 0.3545, 0.1016], ["C", "2a", 0.2931, 0.9059, 0.2797], ["C", "2a", 0.3124, 0.7392, 0.0754], ["C", "2a", 0.4212, 0.3681, 0.5444], ["C", "2a", 0.4654, 0.5355, 0.7535], ["H", "2a", 0.0297, 0.4335, 0.6712], ["H", "2a", 0.0228, 0.6866, 0.3078], ["H", "2a", 0.0419, 0.5042, 1.0076], ["H", "2a", 0.0665, 0.5895, 0.7555], ["H", "2a", 0.1638, 0.8041, 0.6566], ["H", "2a", 0.1334, 0.2296, 0.4716], ["H", "2a", 0.2238, 0.277, 0.1316], ["H", "2a", 0.2229, 0.105, 0.2314], ["H", "2a", 0.24, 0.056, 0.424], ["H", "2a", 0.2282, 0.9352, 0.0267], ["H", "2a", 0.254, 0.7063, 0.9541], ["H", "2a", 0.3096, 0.434, 0.1854], ["H", "2a", 0.2752, 0.8285, 0.3566], ["H", "2a", 0.3169, 0.6145, 0.4495], ["H", "2a", 0.3065, 0.6605, 0.1556], ["H", "2a", 0.3321, 0.5207, 0.7424], ["H", "2a", 0.4246, 0.3195, 0.1094], ["H", "2a", 0.446, 0.7621, 0.092], ["H", "2a", 0.4845, 0.6309, 0.7091], ["H", "2a", 0.4641, 0.0301, 0.1209], ["O", "2a", 0.0468, 0.8253, 0.0822], ["O", "2a", 0.2212, 0.3976, 0.9437], ["O", "2a", 0.4685, 0.2738, 0.4836], ["N", "2a", 0.4757, 0.9326, 0.3294], ["Br", "2a", 0.3119, 0.0608, 0.7702]], "relaxed_in": "r²SCAN+rVV10", "starting_structure": "a measured one from the Crystallography Open Database"}, "ground_state": {"method": "r²SCAN+rVV10", "program": "dft", "energy_above_hull_meV_per_atom": 202, "magnetic_order": "none"}, "notes_on_the_results": {"notes": ["Electrons, whose edge lies at the zone-boundary point k = (0.5, 0, −0.5): 3.96 mₑ along b, 17.3 at 10° from the normal to the bc plane and 55 at 10° from c, with a harmonic mean of 9.13. Their density-of-states mass, with all bands and valleys, is 8.38 mₑ. At the edge's own wavevector, the next band lies 0.19 eV higher. Among the states within 0.1 eV of the edge, that vertical distance falls to zero.", "Holes, whose edge lies at the zone-boundary point k = (0, 0, 0.5): 4.47 mₑ along b, 24.9 at 13° from [101] and 78 at 9° from [10−1], with a harmonic mean of 10.8. Their density-of-states mass, with all bands and valleys, is 9.83 mₑ. At the edge's own wavevector, the next band lies 0.18 eV lower. Among the states within 0.1 eV of the edge, that vertical distance falls to zero.", "The remaining notes are on the crystal's structure and ground state.", "Its volume ends 8% smaller than in the measured structure from which it began. The calculation leaves out thermal and zero-point expansion."], "on_the_method": {"known_error": "We have no test on crystals of molecules or on bands as narrow as its electrons' and holes', whose masses depend strongly on the functional, and whose real carriers often hop as small polarons."}}, "run_times": {"this_property": ["r²SCAN+rVV10 single point with band energies, 6 runs (80 atoms, 16 k-points): from 10 s (bands at 1 k-point) to 5.9 min (bands at 320 k-points) on 16 vCPUs, summing to 14 min.", "BoltzTraP2, band interpolation and Boltzmann transport (80 atoms, 8 bands, 246 irreducible k-points): 4 s on 4 vCPUs (Intel Xeon).", "Together these used 3.8 vCPU-hours."]}}